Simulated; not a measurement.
{"formula": "LiTl2PS4", "space_group": "Fddd", "property": "electric field gradients and quadrupole couplings", "method": {"name": "r²SCAN+rVV10", "program": "dft", "known_error": "In our tests on 74 crystals, 83 quadrupole couplings of various elements lay typically 10% from the measured ones, and within 25% four times in five, though small ones can be far off."}, "notes": ["The gradients are for atoms at rest. Vzz is the tensor's principal value of largest size. A coupling is the size of eQVzz/h, for the isotope's tabulated quadrupole moment Q (Stone, IAEA, INDC(NDS)-0833, 2021).", "Spin–orbit coupling is left out, which can move the gradients at and beside Tl. In our tests it moved some heavy elements' by next to nothing, and Bi's in Bi₂Se₃ by over half.", "We haven't compared a gradient at Tl with measurement, so the known error doesn't cover it.", "The remaining notes are on the crystal's structure and ground state.", "The gap in r²SCAN+rVV10 is typically 20 to 30% too narrow, by our tests.", "With spin–orbit coupling a gap in r²SCAN+rVV10 is usually too narrow, so it needn't be nearer the real one than the gap without."], "values": {"sites": {"Li": {"Vzz_1e21_V_per_m2": -0.011, "asymmetry": 0.26, "Vzz_axis": "along a", "isotope": "7Li", "quadrupole_coupling_size_MHz": 0.01, "highest_NQR_line_MHz": 0.005}, "Tl": {"Vzz_1e21_V_per_m2": 13.9, "asymmetry": 0.28}, "P": {"Vzz_1e21_V_per_m2": -0.3, "asymmetry": 0.02}, "S": {"Vzz_1e21_V_per_m2": 17.3, "asymmetry": 0.08, "isotope": "33S", "quadrupole_coupling_size_MHz": 29.0, "highest_NQR_line_MHz": 14.5}}}, "structure": {"origin_choice": 2, "cell": {"a": 5.787, "b": 12.035, "c": 22.914}, "sites": [["Li", "8a", 0.125, 0.125, 0.125], ["Tl", "16g", 0.125, 0.125, 0.3098], ["P", "8b", 0.125, 0.125, 0.625], ["S", "32h", 0.0815, 0.2756, 0.8245]], "relaxed_in": "r²SCAN+rVV10", "starting_structure": "a calculated one from the Alexandria database"}, "ground_state": {"method": "r²SCAN+rVV10", "program": "dft", "energy_above_hull_meV_per_atom": 57, "magnetic_order": "none"}, "run_times": {"this_property": ["r²SCAN+rVV10 single point with electric field gradients (16 atoms, 120 k-points): 9 s on 16 vCPUs (Intel Xeon)."]}}